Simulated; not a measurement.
{"formula": "Ba2HfSe4", "space_group": "I4/mmm", "property": "large polarons", "method": {"name": "r²SCAN+rVV10, by Fröhlich's model and Feynman's solution of it, from the band masses, the Born charges and the vibrations at Γ, with the response to a field in r²SCAN", "program": "dft", "known_error": "In our tests on six simple semiconductors and halides, the electrons' coupling lay within 20% of the value that follows from measurements in five (listed by Devreese, arXiv:cond-mat/0004497) and was half of it in CuCl (whose measured phonon we took from memory), and holes, edges of d or f bands and compounds of Pb, Bi or Po weren't tested."}, "notes": ["Spin–orbit coupling is left out. Where an edge is made of the levels of Hf or Se, other than s levels, it can change that carrier's mass severalfold, and the other values change with the mass.", "Masses are in electron masses, at the polar phonons' energy from each band edge, and α is the Fröhlich coupling. The model leaves out short-range forces, which can trap a carrier whatever its α.", "Here k is in the reciprocal vectors of the cell that is given."], "caution": "Some of these results are doubtful; see the notes after them.", "structure": {"cell": {"a": 5.135, "c": 16.347}, "sites": [["Ba", "4e", 0, 0, 0.3585], ["Hf", "2a", 0, 0, 0], ["Se", "4c", 0, 0.5, 0], ["Se", "4e", 0, 0, 0.1643]], "relaxed_in": "r²SCAN+rVV10", "starting_structure": "a calculated one from the Alexandria database"}, "values": {"electron_frohlich_coupling": 1.6, "electron_polaron_binding_meV": 35, "electron_polaron_mass_m_e": 0.4, "hole_frohlich_coupling": 2.78, "hole_polaron_binding_meV": 62, "hole_polaron_mass_m_e": 1.7, "mean_longitudinal_polar_phonon_meV": 21}, "ground_state": {"method": "r²SCAN+rVV10", "program": "dft", "energy_above_hull_meV_per_atom": 40, "magnetic_order": "none"}, "notes_on_the_results": {"notes": ["ε∞ is 7.15 and ε₀ is 34.8, and 1/ε∞ − 1/ε₀, as a mean over directions, is 0.110. The longitudinal polar modes that screen most lie between 16 and 35 meV.", "Electrons, at Γ: the conductivity mass is 0.25, and α uses ⟨√m⟩² = 0.33. Summed over the polar modes, α is 1.60, and with a mean phonon of 22 meV the length √(ħ/2mω) is 22.9 Å. The polaron is bound by 35.4 meV, and its mass is 0.40. With the band's anisotropy, the coupling is taken to add to the polaron's mass as α = 2.37 would in a round band. By direction and band, the masses run from about 0.16 to 5.0 or more, so one mass stands for them only roughly. At 0.38 Å⁻¹ from this edge the band is still within 0.01 eV of it, where even the heaviest fitted mass would put it 0.11 eV away. So the band is flatter along that way than the model takes it to be, or has another valley there, and these carriers' values are rough.", "Holes, at the zone-boundary point k = (0.5, 0.5, 0): the conductivity mass is 0.78, and α uses ⟨√m⟩² = 0.95. Summed over the polar modes, α is 2.78, and with a mean phonon of 21 meV the length √(ħ/2mω) is 13.7 Å. The polaron is bound by 61.6 meV, and its mass is 1.7. With the band's anisotropy, the coupling is taken to add to the polaron's mass as α = 3.53 would in a round band. By direction and band, the masses run from about 0.41 to 4.4 or more, so one mass stands for them only roughly.", "With so narrow a calculated gap, ε∞ and a light band's mass can be far off, and the polarons' values with them.", "The remaining notes are on the crystal's structure and ground state.", "At its size, the gap in r²SCAN+rVV10 is typically 20 to 40% too narrow, by our tests, and can be under half the real one."]}, "run_times": {"this_property": ["r²SCAN+rVV10 finite-difference Γ-point phonons with their ground state (7 atoms, 100 k-points): 18 s on 16 vCPUs (AMD EPYC).", "r²SCAN DFPT permittivity and Born charges with their ground state (7 atoms, 100 k-points, 600-point k-mesh for the density and further k-points of its own for the field's response): 49 s on 16 vCPUs (AMD EPYC).", "r²SCAN+rVV10 single point with band energies, 4 runs (7 atoms, 100 k-points): from 8 s (bands at 14 k-points) to 15 s (bands at 49 k-points) on 4 vCPUs, summing to 48 s.", "Together these used 21 vCPU-minutes."]}}